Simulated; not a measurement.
{"material": "amorphous Tm₀.₉Ga₀.₁O₁.₅ on GaN", "family": "amorphous insulators on GaN and silicon carbide", "design": {"channel": "GaN", "host": "Tm", "guest": "Ga", "share": 0.1, "nitrogen": 0}, "what": "one periodic stack of partly crystallised Tm₀.₉Ga₀.₁O₁.₅ and GaN(0001), with two interfaces", "formula": "Ga124Tm38H18N120O72", "method": "Quenched from the melt with the learned potential PET-MAD, and partly relaxed in r²SCAN (our DFT code) with the channel's inner planes held. The barriers use this stack's line-up, HSE06 edges for the channel, and dielectric-dependent PBE0 edges for the vibrating glass. The channel is two mirrored halves, whose backs are capped with hydrogen and face each other across a gap.", "check_against_measurements": {"summary": "Barriers for holes were compared with 18 photoemission values from three groups, mostly of simple oxides on GaN. A change of insulator within one group's values was 0.63 eV off, against 1.03 eV for predicting no change, but among the metal oxides alone it was hardly better than predicting no change. Barriers for electrons failed the same check (1.6 eV off, no better than no change), and oxynitrides, the interface's own dipole and the other properties are unchecked.", "properties": {"barrier for holes": {"bar": "missed, with an error in a change of 0.63 eV, where 0.5 was allowed and predicting no change gives 1.03", "least_change_taken_as_resolved": "0.65 eV"}}, "failed": {"barrier for electrons": "an error in a change of 1.63 eV, against a bar of 0.50 and 1.60 for predicting no change"}}, "known_limit": "Against 12 measured cases on GaN and SiC, ten of this method's conduction edges were within about 0.8 eV, as often high as low. MgO's was about 3 eV too low, and that of an oxide of Al and Ti 1.5 eV too high. So a change in the barrier for electrons between insulators was no better than predicting none. Where our DFT code holds a lanthanide's 4f shell in the core, it uses pslibrary's PAW files with an added f projector. That projector was set by agreement with VASP, so a repeat in VASP isn't wholly independent.", "caveats": ["The learned potential treated Tm as Lu. DFT has Tm with its 4f shell in the core, so the edges leave out any 4f levels.", "By our own rule, a cell is partly crystallised if its cations' strongest Bragg peak is over half a perfect crystal's. Glassy ones have 0.15 to 0.4 of it, and some lie between.", "The hybrid's gaps of these glasses can miss those of real films by about 2 eV either way. Silica's is 9.9 eV against a measured 8.9 (Afanas'ev and Stesmans, 2000), and MgO's barriers on GaN are 2.3 eV for holes and 0.1 for electrons, against a measured 1.2 and 2.8 (Supardan and colleagues, 2019)."], "quench_ps": 13.8, "partly_crystallised": true, "strongest_bragg_peak_of_the_cations": 0.511, "barriers_ev": {"electrons": 1.048, "holes": 1.459}, "r2scan_gap_at_one_k_point_ev": 2.374, "largest_force_left_ev_angstrom": 0.04, "structure_from_learned_potential": {"lattice_angstrom": [[9.567, 5.524, 0.0], [-9.567, 5.524, 0.0], [0.0, 0.0, 44.957]], "sites_fractional": [["Ga", 0.9944, 0.4976, 0.6241], ["Ga", 0.1617, 0.8311, 0.6238], ["Ga", 0.997, 0.9988, 0.6248], ["Ga", 0.1631, 0.3352, 0.6241], ["Ga", 0.3281, 0.6703, 0.625], ["Ga", 0.329, 0.1704, 0.6234], ["Ga", 0.4963, 0.503, 0.6226], ["Ga", 0.6633, 0.8377, 0.6238], ["Ga", 0.501, 0.0037, 0.6233], ["Ga", 0.6652, 0.3366, 0.6218], ["Ga", 0.8323, 0.6666, 0.624], ["Ga", 0.839, 0.1682, 0.625], ["N", 0.1631, 0.6669, 0.6098], ["N", 0.3305, 0.0013, 0.611], ["N", 0.1624, 0.1673, 0.6097], ["N", 0.3302, 0.5047, 0.6102], ["N", 0.4947, 0.8343, 0.6098], ["N", 0.4955, 0.3353, 0.6092], ["N", 0.6651, 0.6694, 0.6101], ["N", 0.8322, 0.9994, 0.6099], ["N", 0.6686, 0.1682, 0.6099], ["N", 0.8312, 0.5022, 0.6089], ["N", 0.9985, 0.8336, 0.6097], ["N", 0.9993, 0.335, 0.6092], ["Ga", 0.1663, 0.6665, 0.5665], ["Ga", 0.3328, 1.0, 0.5666], ["Ga", 0.1657, 0.1666, 0.5664], ["Ga", 0.3325, 0.5007, 0.5665], ["Ga", 0.499, 0.8329, 0.5663], ["Ga", 0.4993, 0.3335, 0.5659], ["Ga", 0.667, 0.6673, 0.5665], ["Ga", 0.8335, 0.0002, 0.5665], ["Ga", 0.6677, 0.1667, 0.5664], ["Ga", 0.8337, 0.5008, 0.5659], ["Ga", 0.9998, 0.8335, 0.5664], ["Ga", 0.9998, 0.3334, 0.5663], ["N", 0.0, 0.5, 0.5521], ["N", 0.1667, 0.8333, 0.5521], ["N", 0.0, 0.0, 0.5521], ["N", 0.1667, 0.3333, 0.5521], ["N", 0.3333, 0.6667, 0.5521], ["N", 0.3333, 0.1667, 0.5521], ["N", 0.5, 0.5, 0.5521], ["N", 0.6667, 0.8333, 0.5521], ["N", 0.5, 0.0, 0.5521], ["N", 0.6667, 0.3333, 0.5521], ["N", 0.8333, 0.6667, 0.5521], ["N", 0.8333, 0.1667, 0.5521], ["Ga", 0.0, 0.5, 0.5086], ["Ga", 0.1667, 0.8333, 0.5086], ["Ga", 0.0, 0.0, 0.5086], ["Ga", 0.1667, 0.3333, 0.5086], ["Ga", 0.3333, 0.6667, 0.5086], ["Ga", 0.3333, 0.1667, 0.5086], ["Ga", 0.5, 0.5, 0.5086], ["Ga", 0.6667, 0.8333, 0.5086], ["Ga", 0.5, 0.0, 0.5086], ["Ga", 0.6667, 0.3333, 0.5086], ["Ga", 0.8333, 0.6667, 0.5086], ["Ga", 0.8333, 0.1667, 0.5086], ["N", 0.1667, 0.6667, 0.4943], ["N", 0.3333, 1.0, 0.4943], ["N", 0.1667, 0.1667, 0.4943], ["N", 0.3333, 0.5, 0.4943], ["N", 0.5, 0.8333, 0.4943], ["N", 0.5, 0.3333, 0.4943], ["N", 0.6667, 0.6667, 0.4943], ["N", 0.8333, 1.0, 0.4943], ["N", 0.6667, 0.1667, 0.4943], ["N", 0.8333, 0.5, 0.4943], ["N", 0.0, 0.8333, 0.4943], ["N", 1.0, 0.3333, 0.4943], ["Ga", 0.1667, 0.6667, 0.4508], ["Ga", 0.3333, 1.0, 0.4508], ["Ga", 0.1667, 0.1667, 0.4508], ["Ga", 0.3333, 0.5, 0.4508], ["Ga", 0.5, 0.8333, 0.4508], ["Ga", 0.5, 0.3333, 0.4508], ["Ga", 0.6667, 0.6667, 0.4508], ["Ga", 0.8333, 1.0, 0.4508], ["Ga", 0.6667, 0.1667, 0.4508], ["Ga", 0.8333, 0.5, 0.4508], ["Ga", 0.0, 0.8333, 0.4508], ["Ga", 1.0, 0.3333, 0.4508], ["N", 0.0, 0.5, 0.4366], ["N", 0.1667, 0.8333, 0.4366], ["N", 0.0, 0.0, 0.4366], ["N", 0.1667, 0.3333, 0.4366], ["N", 0.3333, 0.6667, 0.4366], ["N", 0.3333, 0.1667, 0.4366], ["N", 0.5, 0.5, 0.4366], ["N", 0.6667, 0.8333, 0.4366], ["N", 0.5, 0.0, 0.4366], ["N", 0.6667, 0.3333, 0.4366], ["N", 0.8333, 0.6667, 0.4366], ["N", 0.8333, 0.1667, 0.4366], ["Ga", 0.0, 0.5, 0.393], ["Ga", 0.1667, 0.8333, 0.393], ["Ga", 0.0, 0.0, 0.393], ["Ga", 0.1667, 0.3333, 0.393], ["Ga", 0.3333, 0.6667, 0.393], ["Ga", 0.3333, 0.1667, 0.393], ["Ga", 0.5, 0.5, 0.393], ["Ga", 0.6667, 0.8333, 0.393], ["Ga", 0.5, 0.0, 0.393], ["Ga", 0.6667, 0.3333, 0.393], ["Ga", 0.8333, 0.6667, 0.393], ["Ga", 0.8333, 0.1667, 0.393], ["N", 0.1667, 0.6667, 0.3788], ["N", 0.3333, 1.0, 0.3788], ["N", 0.1667, 0.1667, 0.3788], ["N", 0.3333, 0.5, 0.3788], ["N", 0.5, 0.8333, 0.3788], ["N", 0.5, 0.3333, 0.3788], ["N", 0.6667, 0.6667, 0.3788], ["N", 0.8333, 1.0, 0.3788], ["N", 0.6667, 0.1667, 0.3788], ["N", 0.8333, 0.5, 0.3788], ["N", 0.0, 0.8333, 0.3788], ["N", 1.0, 0.3333, 0.3788], ["H", 0.3333, 1.0, 0.3561], ["H", 0.1667, 0.1667, 0.3561], ["H", 0.3333, 0.5, 0.3561], ["H", 0.5, 0.8333, 0.3561], ["H", 0.6667, 0.6667, 0.3561], ["H", 0.6667, 0.1667, 0.3561], ["H", 0.8333, 0.5, 0.3561], ["H", 0.0, 0.8333, 0.3561], ["H", 1.0, 0.3333, 0.3561], ["Ga", 0.9996, 0.5001, 0.0031], ["Ga", 0.1659, 0.8286, 0.9995], ["Ga", 0.0047, 0.0034, 0.9989], ["Ga", 0.1677, 0.3352, 0.9999], ["Ga", 0.3401, 0.6638, 0.0015], ["Ga", 0.3305, 0.1637, 0.0001], ["Ga", 0.4994, 0.4948, 0.9982], ["Ga", 0.6711, 0.8362, 0.9994], ["Ga", 0.4965, 0.9973, 0.9994], ["Ga", 0.6686, 0.3355, 0.0078], ["Ga", 0.8338, 0.672, 0.9981], ["Ga", 0.8373, 0.1699, 0.9979], ["N", 0.171, 0.6645, 0.015], ["N", 0.3319, 0.9974, 0.014], ["N", 0.1681, 0.169, 0.0145], ["N", 0.3354, 0.4957, 0.0148], ["N", 0.5053, 0.8374, 0.0144], ["N", 0.4986, 0.3296, 0.0147], ["N", 0.6657, 0.6665, 0.0133], ["N", 0.8365, 0.0034, 0.0132], ["N", 0.667, 0.1656, 0.0132], ["N", 0.8321, 0.5054, 0.0154], ["N", 0.0021, 0.8351, 0.0138], ["N", 0.9994, 0.3316, 0.0148], ["Ga", 0.1681, 0.6672, 0.0581], ["Ga", 0.3329, 0.9994, 0.0575], ["Ga", 0.1663, 0.1668, 0.0576], ["Ga", 0.3334, 0.499, 0.0578], ["Ga", 0.5012, 0.8339, 0.0577], ["Ga", 0.4979, 0.3332, 0.0585], ["Ga", 0.6666, 0.6666, 0.0569], ["Ga", 0.8341, 0.0004, 0.0571], ["Ga", 0.667, 0.1645, 0.0581], ["Ga", 0.8346, 0.5029, 0.059], ["Ga", 0.0005, 0.8339, 0.0572], ["Ga", 0.0001, 0.3323, 0.0579], ["N", 0.0, 0.5, 0.072], ["N", 0.1667, 0.8333, 0.072], ["N", 0.0, 0.0, 0.072], ["N", 0.1667, 0.3333, 0.072], ["N", 0.3333, 0.6667, 0.072], ["N", 0.3333, 0.1667, 0.072], ["N", 0.5, 0.5, 0.072], ["N", 0.6667, 0.8333, 0.072], ["N", 0.5, 0.0, 0.072], ["N", 0.6667, 0.3333, 0.072], ["N", 0.8333, 0.6667, 0.072], ["N", 0.8333, 0.1667, 0.072], ["Ga", 0.0, 0.5, 0.1155], ["Ga", 0.1667, 0.8333, 0.1155], ["Ga", 0.0, 0.0, 0.1155], ["Ga", 0.1667, 0.3333, 0.1155], ["Ga", 0.3333, 0.6667, 0.1155], ["Ga", 0.3333, 0.1667, 0.1155], ["Ga", 0.5, 0.5, 0.1155], ["Ga", 0.6667, 0.8333, 0.1155], ["Ga", 0.5, 0.0, 0.1155], ["Ga", 0.6667, 0.3333, 0.1155], ["Ga", 0.8333, 0.6667, 0.1155], ["Ga", 0.8333, 0.1667, 0.1155], ["N", 0.1667, 0.6667, 0.1298], ["N", 0.3333, 1.0, 0.1298], ["N", 0.1667, 0.1667, 0.1298], ["N", 0.3333, 0.5, 0.1298], ["N", 0.5, 0.8333, 0.1298], ["N", 0.5, 0.3333, 0.1298], ["N", 0.6667, 0.6667, 0.1298], ["N", 0.8333, 1.0, 0.1298], ["N", 0.6667, 0.1667, 0.1298], ["N", 0.8333, 0.5, 0.1298], ["N", 0.0, 0.8333, 0.1298], ["N", 1.0, 0.3333, 0.1298], ["Ga", 0.1667, 0.6667, 0.1733], ["Ga", 0.3333, 1.0, 0.1733], ["Ga", 0.1667, 0.1667, 0.1733], ["Ga", 0.3333, 0.5, 0.1733], ["Ga", 0.5, 0.8333, 0.1733], ["Ga", 0.5, 0.3333, 0.1733], ["Ga", 0.6667, 0.6667, 0.1733], ["Ga", 0.8333, 1.0, 0.1733], ["Ga", 0.6667, 0.1667, 0.1733], ["Ga", 0.8333, 0.5, 0.1733], ["Ga", 0.0, 0.8333, 0.1733], ["Ga", 1.0, 0.3333, 0.1733], ["N", 0.0, 0.5, 0.1875], ["N", 0.1667, 0.8333, 0.1875], ["N", 0.0, 0.0, 0.1875], ["N", 0.1667, 0.3333, 0.1875], ["N", 0.3333, 0.6667, 0.1875], ["N", 0.3333, 0.1667, 0.1875], ["N", 0.5, 0.5, 0.1875], ["N", 0.6667, 0.8333, 0.1875], ["N", 0.5, 0.0, 0.1875], ["N", 0.6667, 0.3333, 0.1875], ["N", 0.8333, 0.6667, 0.1875], ["N", 0.8333, 0.1667, 0.1875], ["Ga", 0.0, 0.5, 0.2311], ["Ga", 0.1667, 0.8333, 0.2311], ["Ga", 0.0, 0.0, 0.2311], ["Ga", 0.1667, 0.3333, 0.2311], ["Ga", 0.3333, 0.6667, 0.2311], ["Ga", 0.3333, 0.1667, 0.2311], ["Ga", 0.5, 0.5, 0.2311], ["Ga", 0.6667, 0.8333, 0.2311], ["Ga", 0.5, 0.0, 0.2311], ["Ga", 0.6667, 0.3333, 0.2311], ["Ga", 0.8333, 0.6667, 0.2311], ["Ga", 0.8333, 0.1667, 0.2311], ["N", 0.1667, 0.6667, 0.2453], ["N", 0.3333, 1.0, 0.2453], ["N", 0.1667, 0.1667, 0.2453], ["N", 0.3333, 0.5, 0.2453], ["N", 0.5, 0.8333, 0.2453], ["N", 0.5, 0.3333, 0.2453], ["N", 0.6667, 0.6667, 0.2453], ["N", 0.8333, 1.0, 0.2453], ["N", 0.6667, 0.1667, 0.2453], ["N", 0.8333, 0.5, 0.2453], ["N", 0.0, 0.8333, 0.2453], ["N", 1.0, 0.3333, 0.2453], ["H", 0.3333, 1.0, 0.268], ["H", 0.1667, 0.1667, 0.268], ["H", 0.3333, 0.5, 0.268], ["H", 0.5, 0.8333, 0.268], ["H", 0.6667, 0.6667, 0.268], ["H", 0.6667, 0.1667, 0.268], ["H", 0.8333, 0.5, 0.268], ["H", 0.0, 0.8333, 0.268], ["H", 1.0, 0.3333, 0.268], ["Tm", 0.5444, 0.6543, 0.936], ["Tm", 0.1835, 0.5083, 0.8719], ["O", 0.6538, 0.3349, 0.6622], ["O", 0.1501, 0.5078, 0.7155], ["Tm", 0.9857, 0.6377, 0.9342], ["O", 0.3097, 0.6776, 0.668], ["O", 0.0855, 0.963, 0.7796], ["O", 0.3299, 0.8559, 0.7236], ["Tm", 0.8857, 0.8705, 0.927], ["Tm", 0.9874, 0.8288, 0.6947], ["Tm", 0.4397, 0.9186, 0.8706], ["O", 0.7251, 0.6843, 0.8382], ["Tm", 0.6187, 0.1752, 0.7543], ["Ga", 0.0752, 0.1193, 0.7704], ["Tm", 0.8236, 0.5352, 0.7438], ["O", 0.8998, 0.0288, 0.787], ["O", 0.7951, 0.3375, 0.7225], ["O", 0.8804, 0.4741, 0.8983], ["Tm", 0.499, 0.8526, 0.6955], ["O", 0.657, 0.3747, 0.7712], ["O", 0.8066, 0.8209, 0.7224], ["O", 0.6704, 0.2616, 0.825], ["O", 0.6397, 0.8531, 0.7775], ["O", 0.5465, 0.0341, 0.7925], ["Tm", 0.4277, 0.3285, 0.7593], ["O", 0.3312, 0.1941, 0.8981], ["O", 0.0205, 0.0223, 0.9581], ["O", 0.885, 0.5328, 0.8311], ["O", 0.177, 0.3385, 0.6647], ["O", 0.3874, 0.6697, 0.9621], ["Tm", 0.4453, 0.8195, 0.7988], ["O", 0.0509, 0.048, 0.8946], ["Tm", 0.9709, 0.3372, 0.7374], ["O", 0.4913, 0.5091, 0.6645], ["O", 0.8594, 0.9717, 0.8441], ["O", 0.0313, 0.6792, 0.7193], ["O", 0.8523, 0.1708, 0.6652], ["O", 0.2646, 0.7273, 0.8539], ["O", 0.7036, 0.693, 0.9016], ["Tm", 0.1979, 0.6576, 0.7494], ["O", 0.169, 0.0066, 0.7165], ["Tm", 0.3011, 0.4608, 0.8073], ["Tm", 0.3146, 0.7706, 0.9346], ["Tm", 0.4287, 0.3495, 0.8656], ["O", 0.4411, 0.3031, 0.8217], ["O", 0.0621, 0.295, 0.8935], ["O", 0.502, 0.5099, 0.7864], ["Tm", 0.8357, 0.6293, 0.8721], ["O", 0.0335, 0.818, 0.8409], ["O", 0.1648, 0.7918, 0.9598], ["Tm", 0.1785, 0.1887, 0.932], ["Tm", 0.7483, 0.0516, 0.8135], ["O", 0.0101, 0.1581, 0.7328], ["O", 0.6556, 0.0362, 0.7211], ["Tm", 0.5086, 0.348, 0.6896], ["O", 0.4981, 0.6787, 0.7171], ["O", 0.7985, 0.6649, 0.7784], ["O", 0.6404, 0.4271, 0.8671], ["Tm", 0.1652, 0.9587, 0.876], ["Tm", 0.617, 0.6694, 0.7562], ["Ga", 0.4749, 0.1484, 0.8149], ["Tm", 0.2437, 0.9571, 0.7568], ["O", 0.7928, 0.9892, 0.8994], ["O", 0.6031, 0.1241, 0.8992], ["O", 0.8255, 0.2086, 0.774], ["O", 0.3067, 0.9286, 0.9049], ["O", 0.1567, 0.8195, 0.6666], ["O", 0.0106, 0.9935, 0.6656], ["Tm", 0.0062, 0.3636, 0.9346], ["Tm", 0.4347, 0.1185, 0.9273], ["O", 0.5005, 0.805, 0.9045], ["O", 0.6915, 0.8467, 0.9571], ["O", 0.4899, 0.1776, 0.7167], ["O", 0.9951, 0.7842, 0.9013], ["O", 0.3236, 0.1601, 0.9594], ["O", 0.4029, 0.1366, 0.7749], ["Tm", 0.7957, 0.9897, 0.7434], ["O", 0.6342, 0.5187, 0.7225], ["O", 0.2219, 0.2867, 0.7791], ["O", 0.3639, 0.031, 0.8449], ["O", 0.3533, 0.4875, 0.8559], ["Tm", 0.9015, 0.3691, 0.8095], ["O", 0.9592, 0.4796, 0.9639], ["Tm", 0.6737, 0.8111, 0.8677], ["O", 0.9954, 0.501, 0.769], ["Tm", 0.6654, 0.6842, 0.6868], ["O", 0.158, 0.5807, 0.9151], ["O", 0.8523, 0.6948, 0.9575], ["O", 0.6362, 0.833, 0.6644], ["Tm", 0.7391, 0.2999, 0.8719], ["O", 0.3339, 0.6215, 0.7773], ["Tm", 0.3185, 0.5031, 0.6925], ["Tm", 0.6692, 0.01, 0.9323], ["O", 0.1546, 0.3362, 0.9586], ["O", 0.5084, 0.4791, 0.9584], ["Tm", 0.6654, 0.4808, 0.8133], ["O", 0.9856, 0.4993, 0.6641], ["O", 0.8301, 0.1782, 0.9564], ["O", 0.5051, 0.0124, 0.6654], ["O", 0.5681, 0.8857, 0.839], ["Ga", 0.1208, 0.6392, 0.6843], ["Tm", 0.8994, 0.8466, 0.8098], ["Tm", 0.1393, 0.1691, 0.6925], ["O", 0.3317, 0.3375, 0.7171], ["Ga", 0.9398, 0.1176, 0.8746], ["O", 0.4885, 0.9921, 0.9575], ["Tm", 0.3303, 0.0081, 0.6884], ["Tm", 0.7043, 0.1987, 0.6848], ["O", 0.865, 0.2165, 0.8478], ["Tm", 0.1082, 0.6895, 0.8232], ["O", 0.2368, 0.8009, 0.7865], ["O", 0.8321, 0.6825, 0.665], ["O", 0.3261, 0.1756, 0.6654], ["O", 0.1149, 0.4759, 0.8254]]}, "structure_after_r2scan": {"lattice_angstrom": [[9.567, 5.524, 0.0], [-9.567, 5.524, 0.0], [0.0, 0.0, 44.957]], "sites_fractional": [["Ga", 0.9953, 0.4971, 0.6239], ["Ga", 0.1618, 0.83, 0.624], ["Ga", 0.9978, 0.9975, 0.6247], ["Ga", 0.1636, 0.3345, 0.6236], ["Ga", 0.3286, 0.6702, 0.6249], ["Ga", 0.3292, 0.1694, 0.6233], ["Ga", 0.4974, 0.5027, 0.6224], ["Ga", 0.6641, 0.8366, 0.6239], ["Ga", 0.5023, 0.0037, 0.6234], ["Ga", 0.6665, 0.3358, 0.6217], ["Ga", 0.8333, 0.6664, 0.6242], ["Ga", 0.8406, 0.1673, 0.6246], ["N", 0.1637, 0.6666, 0.6097], ["N", 0.3311, 0.0005, 0.611], ["N", 0.1628, 0.1665, 0.6095], ["N", 0.3312, 0.5048, 0.6101], ["N", 0.4957, 0.8342, 0.6099], ["N", 0.4965, 0.3347, 0.6092], ["N", 0.6663, 0.6691, 0.61], ["N", 0.8329, 0.998, 0.6098], ["N", 0.6697, 0.1677, 0.6098], ["N", 0.832, 0.502, 0.6089], ["N", 0.9992, 0.8327, 0.6096], ["N", 0.0001, 0.3348, 0.6089], ["Ga", 0.1663, 0.6665, 0.5665], ["Ga", 0.3329, 0.9998, 0.5668], ["Ga", 0.1657, 0.1665, 0.5664], ["Ga", 0.3326, 0.5009, 0.5665], ["Ga", 0.4991, 0.833, 0.5665], ["Ga", 0.4994, 0.3335, 0.566], ["Ga", 0.6673, 0.6674, 0.5666], ["Ga", 0.8336, 0.9999, 0.5666], ["Ga", 0.6678, 0.1666, 0.5664], ["Ga", 0.8338, 0.501, 0.5661], ["Ga", 0.9998, 0.8334, 0.5665], ["Ga", 0.9999, 0.3335, 0.5662], ["N", 0.0, 0.5, 0.5521], ["N", 0.1667, 0.8333, 0.5521], ["N", 0.0, 0.0, 0.5521], ["N", 0.1667, 0.3333, 0.5521], ["N", 0.3333, 0.6667, 0.5521], ["N", 0.3333, 0.1667, 0.5521], ["N", 0.5, 0.5, 0.5521], ["N", 0.6667, 0.8333, 0.5521], ["N", 0.5, 0.0, 0.5521], ["N", 0.6667, 0.3333, 0.5521], ["N", 0.8333, 0.6667, 0.5521], ["N", 0.8333, 0.1667, 0.5521], ["Ga", 0.0, 0.5, 0.5086], ["Ga", 0.1667, 0.8333, 0.5086], ["Ga", 0.0, 0.0, 0.5086], ["Ga", 0.1667, 0.3333, 0.5086], ["Ga", 0.3333, 0.6667, 0.5086], ["Ga", 0.3333, 0.1667, 0.5086], ["Ga", 0.5, 0.5, 0.5086], ["Ga", 0.6667, 0.8333, 0.5086], ["Ga", 0.5, 0.0, 0.5086], ["Ga", 0.6667, 0.3333, 0.5086], ["Ga", 0.8333, 0.6667, 0.5086], ["Ga", 0.8333, 0.1667, 0.5086], ["N", 0.1667, 0.6667, 0.4943], ["N", 0.3333, 1.0, 0.4943], ["N", 0.1667, 0.1667, 0.4943], ["N", 0.3333, 0.5, 0.4943], ["N", 0.5, 0.8333, 0.4943], ["N", 0.5, 0.3333, 0.4943], ["N", 0.6667, 0.6667, 0.4943], ["N", 0.8333, 1.0, 0.4943], ["N", 0.6667, 0.1667, 0.4943], ["N", 0.8333, 0.5, 0.4943], ["N", 0.0, 0.8333, 0.4943], ["N", 1.0, 0.3333, 0.4943], ["Ga", 0.1667, 0.6667, 0.4508], ["Ga", 0.3333, 1.0, 0.4508], ["Ga", 0.1667, 0.1667, 0.4508], ["Ga", 0.3333, 0.5, 0.4508], ["Ga", 0.5, 0.8333, 0.4508], ["Ga", 0.5, 0.3333, 0.4508], ["Ga", 0.6667, 0.6667, 0.4508], ["Ga", 0.8333, 1.0, 0.4508], ["Ga", 0.6667, 0.1667, 0.4508], ["Ga", 0.8333, 0.5, 0.4508], ["Ga", 0.0, 0.8333, 0.4508], ["Ga", 1.0, 0.3333, 0.4508], ["N", 0.0, 0.5, 0.4366], ["N", 0.1667, 0.8333, 0.4366], ["N", 0.0, 0.0, 0.4366], ["N", 0.1667, 0.3333, 0.4366], ["N", 0.3333, 0.6667, 0.4366], ["N", 0.3333, 0.1667, 0.4366], ["N", 0.5, 0.5, 0.4366], ["N", 0.6667, 0.8333, 0.4366], ["N", 0.5, 0.0, 0.4366], ["N", 0.6667, 0.3333, 0.4366], ["N", 0.8333, 0.6667, 0.4366], ["N", 0.8333, 0.1667, 0.4366], ["Ga", 0.0, 0.5, 0.393], ["Ga", 0.1667, 0.8333, 0.393], ["Ga", 0.0, 0.0, 0.393], ["Ga", 0.1667, 0.3333, 0.393], ["Ga", 0.3333, 0.6667, 0.393], ["Ga", 0.3333, 0.1667, 0.393], ["Ga", 0.5, 0.5, 0.393], ["Ga", 0.6667, 0.8333, 0.393], ["Ga", 0.5, 0.0, 0.393], ["Ga", 0.6667, 0.3333, 0.393], ["Ga", 0.8333, 0.6667, 0.393], ["Ga", 0.8333, 0.1667, 0.393], ["N", 0.1667, 0.6667, 0.3788], ["N", 0.3333, 1.0, 0.3788], ["N", 0.1667, 0.1667, 0.3788], ["N", 0.3333, 0.5, 0.3788], ["N", 0.5, 0.8333, 0.3788], ["N", 0.5, 0.3333, 0.3788], ["N", 0.6667, 0.6667, 0.3788], ["N", 0.8333, 1.0, 0.3788], ["N", 0.6667, 0.1667, 0.3788], ["N", 0.8333, 0.5, 0.3788], ["N", 0.0, 0.8333, 0.3788], ["N", 1.0, 0.3333, 0.3788], ["H", 0.3333, 1.0, 0.3561], ["H", 0.1667, 0.1667, 0.3561], ["H", 0.3333, 0.5, 0.3561], ["H", 0.5, 0.8333, 0.3561], ["H", 0.6667, 0.6667, 0.3561], ["H", 0.6667, 0.1667, 0.3561], ["H", 0.8333, 0.5, 0.3561], ["H", 0.0, 0.8333, 0.3561], ["H", 1.0, 0.3333, 0.3561], ["Ga", 0.0001, 0.4994, 0.0031], ["Ga", 0.1661, 0.828, 0.9997], ["Ga", 0.005, 0.0032, 0.999], ["Ga", 0.1677, 0.3351, 0.9996], ["Ga", 0.3412, 0.6633, 0.0017], ["Ga", 0.3308, 0.1633, 0.0002], ["Ga", 0.4991, 0.4938, 0.9983], ["Ga", 0.6715, 0.8358, 0.9995], ["Ga", 0.4967, 0.9969, 0.9997], ["Ga", 0.6699, 0.3363, 0.0077], ["Ga", 0.8344, 0.6723, 0.9983], ["Ga", 0.8378, 0.1698, 0.998], ["N", 0.1718, 0.6638, 0.0151], ["N", 0.3321, 0.997, 0.0141], ["N", 0.1685, 0.1691, 0.0145], ["N", 0.3356, 0.4949, 0.015], ["N", 0.5061, 0.8373, 0.0146], ["N", 0.4993, 0.3292, 0.0148], ["N", 0.6657, 0.6661, 0.0134], ["N", 0.8369, 0.0032, 0.0134], ["N", 0.6676, 0.1659, 0.0133], ["N", 0.8334, 0.506, 0.0156], ["N", 0.0029, 0.8352, 0.014], ["N", 0.9999, 0.3312, 0.0149], ["Ga", 0.1681, 0.6671, 0.058], ["Ga", 0.3328, 0.9993, 0.0574], ["Ga", 0.1663, 0.167, 0.0575], ["Ga", 0.3333, 0.4987, 0.0577], ["Ga", 0.5014, 0.8339, 0.0577], ["Ga", 0.4979, 0.3331, 0.0584], ["Ga", 0.6665, 0.6666, 0.0569], ["Ga", 0.8341, 0.0003, 0.057], ["Ga", 0.667, 0.1645, 0.0579], ["Ga", 0.8347, 0.5031, 0.0589], ["Ga", 0.0005, 0.834, 0.0572], ["Ga", 0.0003, 0.3322, 0.0578], ["N", 0.0, 0.5, 0.072], ["N", 0.1667, 0.8333, 0.072], ["N", 0.0, 0.0, 0.072], ["N", 0.1667, 0.3333, 0.072], ["N", 0.3333, 0.6667, 0.072], ["N", 0.3333, 0.1667, 0.072], ["N", 0.5, 0.5, 0.072], ["N", 0.6667, 0.8333, 0.072], ["N", 0.5, 0.0, 0.072], ["N", 0.6667, 0.3333, 0.072], ["N", 0.8333, 0.6667, 0.072], ["N", 0.8333, 0.1667, 0.072], ["Ga", 0.0, 0.5, 0.1155], ["Ga", 0.1667, 0.8333, 0.1155], ["Ga", 0.0, 0.0, 0.1155], ["Ga", 0.1667, 0.3333, 0.1155], ["Ga", 0.3333, 0.6667, 0.1155], ["Ga", 0.3333, 0.1667, 0.1155], ["Ga", 0.5, 0.5, 0.1155], ["Ga", 0.6667, 0.8333, 0.1155], ["Ga", 0.5, 0.0, 0.1155], ["Ga", 0.6667, 0.3333, 0.1155], ["Ga", 0.8333, 0.6667, 0.1155], ["Ga", 0.8333, 0.1667, 0.1155], ["N", 0.1667, 0.6667, 0.1298], ["N", 0.3333, 1.0, 0.1298], ["N", 0.1667, 0.1667, 0.1298], ["N", 0.3333, 0.5, 0.1298], ["N", 0.5, 0.8333, 0.1298], ["N", 0.5, 0.3333, 0.1298], ["N", 0.6667, 0.6667, 0.1298], ["N", 0.8333, 1.0, 0.1298], ["N", 0.6667, 0.1667, 0.1298], ["N", 0.8333, 0.5, 0.1298], ["N", 0.0, 0.8333, 0.1298], ["N", 1.0, 0.3333, 0.1298], ["Ga", 0.1667, 0.6667, 0.1733], ["Ga", 0.3333, 1.0, 0.1733], ["Ga", 0.1667, 0.1667, 0.1733], ["Ga", 0.3333, 0.5, 0.1733], ["Ga", 0.5, 0.8333, 0.1733], ["Ga", 0.5, 0.3333, 0.1733], ["Ga", 0.6667, 0.6667, 0.1733], ["Ga", 0.8333, 1.0, 0.1733], ["Ga", 0.6667, 0.1667, 0.1733], ["Ga", 0.8333, 0.5, 0.1733], ["Ga", 0.0, 0.8333, 0.1733], ["Ga", 1.0, 0.3333, 0.1733], ["N", 0.0, 0.5, 0.1875], ["N", 0.1667, 0.8333, 0.1875], ["N", 0.0, 0.0, 0.1875], ["N", 0.1667, 0.3333, 0.1875], ["N", 0.3333, 0.6667, 0.1875], ["N", 0.3333, 0.1667, 0.1875], ["N", 0.5, 0.5, 0.1875], ["N", 0.6667, 0.8333, 0.1875], ["N", 0.5, 0.0, 0.1875], ["N", 0.6667, 0.3333, 0.1875], ["N", 0.8333, 0.6667, 0.1875], ["N", 0.8333, 0.1667, 0.1875], ["Ga", 0.0, 0.5, 0.2311], ["Ga", 0.1667, 0.8333, 0.2311], ["Ga", 0.0, 0.0, 0.2311], ["Ga", 0.1667, 0.3333, 0.2311], ["Ga", 0.3333, 0.6667, 0.2311], ["Ga", 0.3333, 0.1667, 0.2311], ["Ga", 0.5, 0.5, 0.2311], ["Ga", 0.6667, 0.8333, 0.2311], ["Ga", 0.5, 0.0, 0.2311], ["Ga", 0.6667, 0.3333, 0.2311], ["Ga", 0.8333, 0.6667, 0.2311], ["Ga", 0.8333, 0.1667, 0.2311], ["N", 0.1667, 0.6667, 0.2453], ["N", 0.3333, 1.0, 0.2453], ["N", 0.1667, 0.1667, 0.2453], ["N", 0.3333, 0.5, 0.2453], ["N", 0.5, 0.8333, 0.2453], ["N", 0.5, 0.3333, 0.2453], ["N", 0.6667, 0.6667, 0.2453], ["N", 0.8333, 1.0, 0.2453], ["N", 0.6667, 0.1667, 0.2453], ["N", 0.8333, 0.5, 0.2453], ["N", 0.0, 0.8333, 0.2453], ["N", 1.0, 0.3333, 0.2453], ["H", 0.3333, 1.0, 0.268], ["H", 0.1667, 0.1667, 0.268], ["H", 0.3333, 0.5, 0.268], ["H", 0.5, 0.8333, 0.268], ["H", 0.6667, 0.6667, 0.268], ["H", 0.6667, 0.1667, 0.268], ["H", 0.8333, 0.5, 0.268], ["H", 0.0, 0.8333, 0.268], ["H", 1.0, 0.3333, 0.268], ["Tm", 0.5474, 0.6533, 0.9362], ["Tm", 0.1856, 0.5092, 0.8715], ["O", 0.6556, 0.3304, 0.662], ["O", 0.1509, 0.5043, 0.7153], ["Tm", 0.9858, 0.6366, 0.9348], ["O", 0.3111, 0.6777, 0.6677], ["O", 0.0896, 0.9562, 0.7796], ["O", 0.332, 0.8536, 0.7233], ["Tm", 0.8871, 0.87, 0.9269], ["Tm", 0.9894, 0.8269, 0.6955], ["Tm", 0.4423, 0.9182, 0.871], ["O", 0.7253, 0.6784, 0.8385], ["Tm", 0.621, 0.1708, 0.7552], ["Ga", 0.0797, 0.1125, 0.7698], ["Tm", 0.8246, 0.5336, 0.7445], ["O", 0.9062, 0.0266, 0.7871], ["O", 0.7995, 0.3354, 0.7231], ["O", 0.8857, 0.4675, 0.8994], ["Tm", 0.5012, 0.8516, 0.6955], ["O", 0.667, 0.3723, 0.7722], ["O", 0.8078, 0.8146, 0.723], ["O", 0.6664, 0.2541, 0.8259], ["O", 0.6442, 0.8517, 0.7792], ["O", 0.5461, 0.0268, 0.7926], ["Tm", 0.434, 0.3259, 0.7564], ["O", 0.3309, 0.1921, 0.8987], ["O", 0.0201, 0.0214, 0.9584], ["O", 0.8837, 0.5254, 0.8319], ["O", 0.1774, 0.3366, 0.664], ["O", 0.3907, 0.6688, 0.9627], ["Tm", 0.4424, 0.8142, 0.8015], ["O", 0.0508, 0.0454, 0.895], ["Tm", 0.9747, 0.3349, 0.7386], ["O", 0.4937, 0.5075, 0.6641], ["O", 0.8616, 0.9664, 0.8442], ["O", 0.0343, 0.676, 0.7194], ["O", 0.8555, 0.1668, 0.6646], ["O", 0.2732, 0.7264, 0.851], ["O", 0.7055, 0.6899, 0.902], ["Tm", 0.208, 0.6552, 0.7495], ["O", 0.1708, 0.0062, 0.7167], ["Tm", 0.3058, 0.4501, 0.8077], ["Tm", 0.3165, 0.769, 0.935], ["Tm", 0.4366, 0.3581, 0.8688], ["O", 0.4375, 0.3031, 0.8253], ["O", 0.0673, 0.2933, 0.8935], ["O", 0.503, 0.4979, 0.7864], ["Tm", 0.8402, 0.6267, 0.8719], ["O", 0.0325, 0.8098, 0.8411], ["O", 0.1649, 0.7899, 0.9602], ["Tm", 0.1774, 0.1878, 0.9323], ["Tm", 0.7494, 0.0462, 0.8132], ["O", 0.01, 0.1525, 0.7327], ["O", 0.6577, 0.0341, 0.7211], ["Tm", 0.509, 0.3448, 0.6888], ["O", 0.4972, 0.6765, 0.7171], ["O", 0.7955, 0.6604, 0.7788], ["O", 0.6466, 0.4244, 0.8687], ["Tm", 0.1648, 0.9554, 0.8759], ["Tm", 0.6088, 0.6648, 0.7575], ["Ga", 0.472, 0.1485, 0.8163], ["Tm", 0.2537, 0.9588, 0.757], ["O", 0.7941, 0.9872, 0.8995], ["O", 0.6031, 0.1196, 0.8995], ["O", 0.8261, 0.2032, 0.7743], ["O", 0.3071, 0.9262, 0.9051], ["O", 0.1573, 0.8175, 0.6665], ["O", 0.0136, 0.9896, 0.6652], ["Tm", 0.0031, 0.3625, 0.9337], ["Tm", 0.4349, 0.1168, 0.9274], ["O", 0.5009, 0.8023, 0.9052], ["O", 0.6934, 0.8461, 0.9574], ["O", 0.4858, 0.1776, 0.7183], ["O", 0.9964, 0.7822, 0.9016], ["O", 0.3233, 0.1587, 0.9597], ["O", 0.4083, 0.1405, 0.7765], ["Tm", 0.7968, 0.9849, 0.7439], ["O", 0.628, 0.5098, 0.7236], ["O", 0.2262, 0.2818, 0.7776], ["O", 0.3599, 0.0242, 0.8451], ["O", 0.3584, 0.4925, 0.8566], ["Tm", 0.9006, 0.3647, 0.8096], ["O", 0.9562, 0.4757, 0.9642], ["Tm", 0.6752, 0.8068, 0.8676], ["O", 0.0021, 0.5021, 0.7698], ["Tm", 0.6667, 0.6809, 0.6875], ["O", 0.1597, 0.5805, 0.9154], ["O", 0.8519, 0.6942, 0.9579], ["O", 0.6369, 0.8286, 0.6643], ["Tm", 0.7416, 0.2953, 0.8723], ["O", 0.3451, 0.6179, 0.778], ["Tm", 0.319, 0.5015, 0.6916], ["Tm", 0.6696, 0.0078, 0.9325], ["O", 0.1523, 0.3358, 0.9586], ["O", 0.507, 0.4754, 0.9586], ["Tm", 0.6637, 0.4754, 0.8138], ["O", 0.9871, 0.4956, 0.6639], ["O", 0.8301, 0.1766, 0.9567], ["O", 0.5084, 0.0133, 0.6654], ["O", 0.5735, 0.8875, 0.8402], ["Ga", 0.1199, 0.6359, 0.6846], ["Tm", 0.9, 0.8417, 0.8096], ["Tm", 0.1374, 0.1671, 0.6921], ["O", 0.3297, 0.3352, 0.7155], ["Ga", 0.9414, 0.1154, 0.8743], ["O", 0.4888, 0.9901, 0.9579], ["Tm", 0.3309, 0.0064, 0.6883], ["Tm", 0.7115, 0.1984, 0.685], ["O", 0.8668, 0.2119, 0.8481], ["Tm", 0.1073, 0.6827, 0.8218], ["O", 0.2408, 0.7979, 0.786], ["O", 0.8338, 0.6808, 0.6651], ["O", 0.3268, 0.1734, 0.665], ["O", 0.1156, 0.4688, 0.8253]]}, "definitions": "The barrier for holes is the channel's valence edge less the insulator's, and that for electrons is the insulator's conduction edge less the channel's. By our own rule, the glass's valence edge passes over one filled level for every 20 anions, which in oxides usually puts it 0.2 to 0.7 eV under the highest, and with nitrogen can put it further. Its conduction edge passes over up to as many empty levels that are spread over fewer than ten atoms.", "run_times": ["r²SCAN and HSE06 on the channel's crystal in our DFT code (4 atoms): 11 s on 16 vCPUs (Intel Xeon).", "melt, quench and vibrations of the glass with PET-MAD, 6 runs (100 atoms): 1,895 to 3,968 s each on 4 vCPUs (AMD EPYC).", "r²SCAN relaxation of the glass in our DFT code, 6 runs (100 atoms): 242 to 997 s each on 16 vCPUs (AMD EPYC, Intel Xeon).", "levels of the glass in our DFT code, once with HSE06 and twice with dielectric-dependent PBE0, 6 runs (100 atoms): 244 to 625 s each on 16 vCPUs (AMD EPYC, Intel Xeon).", "melt and quench of the insulator on the channel with PET-MAD, 10 runs (282 atoms): 1,004 to 2,566 s each on 16 vCPUs (AMD EPYC, Intel Xeon).", "r²SCAN relaxation of the stack in our DFT code, 10 runs (372 atoms): 448 to 1,087 s each on 16 vCPUs (AMD EPYC, Intel Xeon)."]}